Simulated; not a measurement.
{"formula": "SrCl2", "space_group": "Fm-3m", "property": "the optical frequencies, with the atoms that move in each", "method": {"name": "lattice dynamics at Γ, starting from the crystal as relaxed in MS2", "program": "VASP 6.6.1", "run_in": "MS2", "as_run": ["VASP calculated the vibrations at Γ from displacements in MS2, for the relaxed crystal."], "in_general": "The harmonic frequencies at the zone centre of the primitive cell are calculated in the ground state's own method and magnetic order, for a metal or an insulator. They leave out the longitudinal shift, anharmonicity and the rest of the zone, so they can't show that a crystal is stable. Against 15 or more crystals' measurements, r²SCAN's and HSE06's highest frequency was typically 2 or 3% off, more if soft. Our DFT code gives the force constants, or VASP the forces on displaced atoms, from which our own scripts take them. The scripts impose the crystal's symmetry and the acoustic sum rule, and find the modes."}, "notes": ["VASP calculated the vibrations at Γ from displacements in MS2, for the relaxed crystal."], "values": {"lowest_optical_vibration_at_Γ_in_cm⁻¹": 142, "highest_vibration_at_Γ_without_the_longitudinal_shift_in_cm⁻¹": 183}, "structure": {"cell": {"a": 6.979}, "sites": [["Sr", "4a", 0, 0, 0], ["Cl", "8c", 0.25, 0.25, 0.25]], "relaxed_in": "MS2", "starting_structure": "a measured one from the Crystallography Open Database"}, "notes_on_the_results": {"notes": ["Optical vibrations at Γ in cm⁻¹, each with the element that has the largest share of its kinetic energy: 142 (×3, 55% Cl), 183 (×3, 100% Cl). In a polar crystal these are the transverse frequencies.", "Each element's frequency in cm⁻¹, if one of its atoms moved in every primitive cell, all in step, with the other atoms held, as a root mean square over sites and directions: Sr 95 and Cl 149. The root mean square of all the frequencies at Γ, with the three acoustic ones as zero, is 134 cm⁻¹."]}, "run_times": {"this_calculation": ["VASP, MS2 forces in one displaced cell for Γ phonons, 2 runs (3 atoms, 5×5×5 k-mesh): 27 to 29 s each on 16 vCPUs."]}}